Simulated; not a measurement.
{"formula": "In2Ga3P3S3", "space_group": "Pmm2", "property": "phonon spectrum", "method": {"name": "harmonic phonons by finite displacements in r²SCAN", "program": "The DFT code for the forces and phonopy 4.13 for the dynamical matrices, with our own scripts for the force constants, their interpolation and the sums", "known_error": "In our tests of r²SCAN on insulators without moments, the highest optical frequency at Γ, without any longitudinal shift, was typically 1.3% from the measured one (91 crystals) and the entropy at 298 K 1.2% (62), with nine in ten within about 6 and 4%, but one soft polar mode was 30% too low. Those tests had phonopy's usual interpolation, and not this one, which hasn't been tested against measurement. It's least sure for the softest sound waves, which it can make too stiff or too soft, and so for the displacements, above all in layers, chains or molecules."}, "notes": ["The force constants are from frozen waves at 8 distinct wavevectors, on a superlattice that is at least 7 Å across.", "The LO–TO splitting is from Born charges and ε∞ found by perturbation theory with r²SCAN.", "The optical frequencies at Γ are without the shift of the longitudinal modes.", "On a superlattice under 10 Å across the displacements may be off by 5% or more, since it has few of the long waves on which they rest.", "The sums over the modes are given whether or not the crystal survives to each temperature, and leave out anharmonicity and thermal expansion.", "An instability between the calculated wavevectors could be missed, as could a weak one to a uniform strain.", "The Debye temperature is that of a Debye spectrum with the same mean frequency, and can lie far from the usual one, which rests on the sound waves.", "Wavevectors q are in the reciprocal axes of the conventional cell.", "The remaining notes are on the crystal's structure and ground state.", "The gap in r²SCAN is typically 20 to 30% too narrow, by our tests."], "values": {"has_imaginary_modes": false, "highest_frequency_cm-1": 395, "optical_frequencies_at_gamma_cm-1": [33, 45, 63, 70, 92, 94, 98, 106, 110, 132, 134, 169, 224, 241, 242, 272, 272, 312, 318, 328, 336, 349, 350, 350, 352, 358, 358, 375, 381, 387], "highest_longitudinal_frequency_at_gamma_cm-1": 395, "frequencies_at_zone_boundary_cm-1": {"q = (0, 1/2, 0)": [16, 28, 32, 40, 50, 54, 72, 78, 93, 102, 106, 112, 131, 132, 171, 224, 242, 242, 272, 272, 309, 330, 332, 341, 347, 350, 350, 352, 358, 374, 381, 383, 395], "q = (0, 1/2, 1/2)": [29, 52, 53, 57, 58, 74, 85, 86, 88, 91, 96, 112, 114, 162, 182, 200, 239, 251, 271, 271, 314, 327, 331, 343, 350, 351, 353, 354, 360, 366, 374, 378, 380], "q = (0, 0, 1/2)": [29, 52, 52, 56, 60, 65, 84, 89, 91, 91, 98, 99, 120, 169, 183, 198, 242, 246, 271, 271, 318, 321, 335, 343, 350, 352, 353, 353, 359, 368, 373, 377, 379], "q = (1/2, 0, 1/2)": [54, 61, 71, 78, 79, 98, 107, 109, 118, 127, 132, 133, 134, 200, 218, 220, 241, 246, 299, 304, 309, 323, 326, 330, 331, 333, 354, 355, 356, 367, 374, 378, 378], "q = (1/2, 0, 0)": [61, 70, 72, 89, 91, 102, 106, 109, 114, 119, 121, 127, 133, 194, 204, 218, 247, 254, 301, 311, 317, 321, 326, 331, 337, 349, 349, 355, 356, 361, 370, 374, 380], "q = (1/2, 1/2, 1/2)": [66, 66, 74, 80, 82, 92, 95, 108, 122, 125, 131, 135, 135, 201, 215, 216, 242, 245, 300, 302, 309, 323, 325, 328, 331, 337, 349, 356, 367, 368, 369, 377, 378], "q = (1/2, 1/2, 0)": [67, 72, 74, 88, 93, 99, 106, 110, 112, 121, 126, 126, 129, 189, 203, 220, 246, 254, 302, 311, 314, 323, 324, 335, 336, 348, 349, 351, 361, 361, 366, 376, 380]}, "dispersion_cm-1": {"(ζ, 0, 0)": {"ζ = 0": [0, 0, 0, 45, 45, 63, 70, 92, 94, 98, 106, 110, 132, 134, 169, 225, 241, 242, 272, 290, 312, 319, 328, 336, 349, 350, 352, 358, 358, 375, 381, 381, 387], "ζ = 1/4*": [44, 56, 61, 79, 81, 85, 92, 98, 98, 113, 121, 127, 140, 151, 188, 216, 242, 242, 295, 299, 312, 319, 329, 329, 339, 349, 352, 354, 365, 369, 374, 378, 382], "ζ = 1/2": [61, 70, 72, 89, 91, 102, 106, 109, 114, 119, 121, 127, 133, 194, 204, 218, 247, 254, 301, 311, 317, 321, 326, 331, 337, 349, 349, 355, 356, 361, 370, 374, 380]}, "(0, ζ, 0)": {"ζ = 0": [0, 0, 0, 33, 45, 63, 70, 94, 94, 98, 106, 110, 133, 134, 169, 225, 242, 242, 272, 272, 312, 327, 336, 337, 349, 350, 351, 352, 358, 373, 381, 383, 395], "ζ = 1/4*": [11, 18, 32, 32, 43, 59, 71, 87, 94, 101, 106, 111, 132, 133, 170, 224, 242, 242, 272, 272, 310, 329, 334, 339, 348, 350, 351, 353, 358, 373, 381, 383, 395], "ζ = 1/2": [16, 28, 32, 40, 50, 54, 72, 78, 93, 102, 106, 112, 131, 132, 171, 224, 242, 242, 272, 272, 309, 330, 332, 341, 347, 350, 350, 352, 358, 374, 381, 383, 395]}, "(0, 0, ζ)": {"ζ = 0": [0, 0, 0, 33, 45, 63, 70, 92, 94, 99, 106, 111, 132, 135, 169, 225, 241, 245, 272, 272, 317, 319, 328, 348, 350, 351, 352, 355, 358, 368, 375, 387, 388], "ζ = 1/4*": [30, 34, 42, 48, 60, 60, 72, 76, 90, 96, 103, 114, 122, 147, 186, 212, 242, 244, 271, 272, 317, 320, 332, 344, 350, 351, 352, 356, 359, 367, 371, 382, 386], "ζ = 1/2": [29, 52, 52, 56, 60, 65, 84, 89, 91, 91, 98, 99, 120, 169, 183, 198, 242, 246, 271, 271, 318, 321, 335, 343, 350, 352, 353, 353, 359, 368, 373, 377, 379]}}, "density_of_states": {"bin_width_cm-1": 20, "percent_of_modes": [0, 1, 5, 8, 9, 9, 5, 2, 1, 3, 3, 1, 6, 2, 3, 5, 11, 11, 13, 2]}, "mean_frequency_cm-1": 223, "mean_frequency_by_element_cm-1": {"In": 123, "Ga": 179, "P": 315, "S": 242}, "debye_temperature_of_the_mean_frequency_K": 428, "widest_gap_cm-1": 17, "branch_groups": [{"branches": 16, "range_cm-1": [0, 225], "kinetic_energy_percent": {"Ga": 43, "In": 31, "S": 17}}, {"branches": 2, "range_cm-1": [237, 254], "kinetic_energy_percent": {"S": 63, "Ga": 18, "In": 17}}, {"branches": 15, "range_cm-1": [271, 395], "kinetic_energy_percent": {"P": 50, "S": 33, "Ga": 12}}], "zero_point_energy_meV_per_atom": 41.5, "vibrational_free_energy_meV_per_atom": {"50 K": 41, "100 K": 37, "200 K": 21, "298 K": -5, "600 K": -125, "1000 K": -343}, "vibrational_entropy_J_per_K_mol_atoms": {"50 K": 3.6, "100 K": 9.9, "200 K": 21.1, "298 K": 29.4, "600 K": 45.8, "1000 K": 58.3}, "isochoric_heat_capacity_J_per_K_mol_atoms": {"50 K": 6.2, "100 K": 12.4, "200 K": 19.6, "298 K": 22.2, "600 K": 24.2, "1000 K": 24.7}, "isochoric_specific_heat_at_298_K_J_per_g_K": 0.389, "mean_on_site_force_constant_N_per_m": {"In": 159, "Ga": 170, "P": 197, "S": 132}, "rms_displacement_along_one_axis_at_298_K_Å": {"In": 0.107, "Ga": 0.093, "P": 0.089, "S": 0.126}, "rms_displacement_along_one_axis_at_0_K_Å": {"In": 0.042, "Ga": 0.043, "P": 0.047, "S": 0.057}, "rms_displacement_by_axis_at_298_K_Å": {"In": {"a": 0.108, "b": 0.097, "c": 0.116}, "Ga": {"a": 0.091, "b": 0.097, "c": 0.093}, "P": {"a": 0.086, "b": 0.091, "c": 0.09}, "S": {"a": 0.158, "b": 0.104, "c": 0.108}}}, "structure": {"cell": {"a": 3.898, "b": 11.933, "c": 5.485}, "sites": [["In", "2g", 0, 0.3367, 0], ["Ga", "1a", 0, 0, 0.0151], ["Ga", "2h", 0.5, 0.1587, 0.5104], ["P", "1c", 0.5, 0, 0.7684], ["P", "2g", 0, 0.1603, 0.2655], ["S", "1b", 0, 0.5, 0.2535], ["S", "2h", 0.5, 0.3288, 0.7096]], "relaxed_in": "r²SCAN", "starting_structure": "a calculated one, made by putting other elements into a structure from the Materials Project or the Crystallography Open Database and relaxing it with the learned potential PET-OMat"}, "ground_state": {"method": "r²SCAN", "program": "dft", "energy_above_hull_meV_per_atom": 32, "magnetic_order": "none"}, "notes_on_the_results": {"notes": ["For the interpolation, each force constant, apart from the dipoles' part, which is summed by Ewald's method, is shared among its pair's periodic images, with weights that fall as the seventh power of their distance, and the shares are then adjusted to meet Born and Huang's conditions of rotational invariance and zero stress. That leaves the modes at the superlattice's own wavevectors as they were calculated.", "The zone's boundary is listed only where a wave doubles the cell. The softest mode there has 37% of its kinetic energy on Ga, 37% on In and 17% on P, and moves the atoms mostly along a.", "The dispersion's lines are in the reciprocal axes of the conventional cell, and run from Γ up to the wave that doubles the primitive cell. A point with * is interpolated, which is least sure for the lowest branches, and can make a real mode imaginary, or an imaginary one real. At ζ = 0 the longitudinal modes have their shift for that direction. On a superlattice under 10 Å across, a low mode with * can be off by half or more, as one was in our test of HfVGe."]}, "run_times": {"this_property": ["r²SCAN single point, 23 runs (11 atoms, 96 k-points): 21 to 31 s each on 4 vCPUs (AMD EPYC), summing to 10 min.", "r²SCAN single point, 69 runs (22 atoms, 48 k-points): 9 to 22 s each on 16 vCPUs, summing to 17 min.", "r²SCAN DFPT permittivity and Born charges with their ground state (11 atoms, 64 k-points, 216-point k-mesh for the density and further k-points of its own for the field's response): 64 s on 16 vCPUs (AMD EPYC).", "phonopy, phonon spectrum and thermal properties from given force constants (11 atoms): 3 s on 4 vCPUs (AMD EPYC).", "phonopy, phonon spectrum and thermal properties from given force constants (11 atoms): 11 s on 1 vCPU (Intel Xeon).", "phonopy, phonon density of states from given force constants (11 atoms): 2 s on 1 vCPU (Intel Xeon).", "phonopy, phonon dispersion from given force constants (11 atoms): 1 s on 1 vCPU (Intel Xeon).", "Together these used 5.5 vCPU-hours."]}}